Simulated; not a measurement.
{"formula": "Ba2YTaO6", "space_group": "C2/m", "property": "refractive index and optical absorption", "method": {"name": "r²SCAN by independent particles, moved to HSE06's gap, without excitons, local fields, phonons or spin–orbit coupling", "program": "dft", "known_error": "In our tests on 54 crystals with direct gaps over 1.2 eV, it missed the refractive index measured below the gap by 3% on average, while Abbe numbers were about a quarter too high, and absorption near the edge was often only half the measured."}, "notes": ["The onsets share the error of HSE06's gap. In our tests on 35 oxides of early transition metals to which it gave over 4 eV, HSE06's gap was always wider than the measured one, mostly an edge of absorption, by 1.0 eV on average.", "The remaining notes are on the crystal's structure and ground state.", "In a wide-gap oxide of Ti, V, Nb, Ta, Mo or W, the gap in r²SCAN is typically 0 to 15% below the measured edge of absorption, by our tests."], "caution": "Some of these results are doubtful; see the notes after them.", "structure": {"cell": {"a": 10.344, "b": 5.973, "c": 5.989, "beta": 125.33}, "sites": [["Ba", "4i", 0.2498, 0, 0.7489], ["Y", "2a", 0, 0, 0], ["Ta", "2d", 0, 0.5, 0.5], ["O", "4i", 0.2647, 0, 0.2299], ["O", "8j", 0.0178, 0.2641, 0.2829]], "relaxed_in": "r²SCAN", "starting_structure": "a guess, made by putting other elements into another crystal's structure, and relaxing or resizing it with learned potentials"}, "values": {"refractive_index_at_long_wavelengths": 2.01, "electronic_permittivity": 4.03, "refractive_index_at_589_nm": 2.05, "birefringence_at_long_wavelengths": 0.006, "birefringence_at_589_nm": 0.007, "abbe_number": 37, "onset_of_direct_absorption_at_1_per_μm_eV": 5.3, "onset_above_band_gap_eV": 0.23, "onset_of_direct_absorption_at_10_per_μm_eV": 5.57, "direct_absorption_at_589_nm_per_μm": 0, "efficiency_of_an_ideal_solar_cell_0.5_μm_thick_by_direct_absorption_percent": 0.0}, "ground_state": {"method": "r²SCAN", "program": "dft", "energy_above_hull_meV_per_atom": 0, "magnetic_order": "none"}, "notes_on_the_results": {"notes": ["Every transition is moved up by 0.99 eV, which makes the least direct gap 5.08 eV, as in HSE06. That is also its band gap.", "The transition across r²SCAN's least direct gap, at Γ, is forbidden or nearly so: its Kane energy 2|p|²/m is under 0.01 eV. The first transition at that point whose mean Kane energy is 1 eV or more lies 0.22 eV higher.", "The polarisations' onsets lie close together: their spread, from where one reaches 1 per μm to where all do, is 0.02 eV.", "Up to 12 eV, the mean ε₂, smoothed by 0.1 eV, has peaks of 5.7 at 6.9 eV, 5.6 at 8.2 eV, 4.2 at 9.4 eV and 5.1 at 11.6 eV.", "Spin–orbit coupling, which is left out, narrows the least direct gap by 0.06 eV, and may move the onsets by as much."]}, "run_times": {"this_property": ["HSE06 single point with band energies (10 atoms, 48 k-points, bands at 5 k-points): 14 s on 16 vCPUs (AMD EPYC).", "r²SCAN single point with independent-particle optics (10 atoms, 5×5×5 k-mesh, 93 bands, k·p interpolation between the k-points): 44 s on 4 vCPUs (AMD EPYC).", "r²SCAN single point with independent-particle optics (10 atoms, 5×5×5 k-mesh, 1 k-point for the optics, 39 empty bands): 12 s on 4 vCPUs (AMD EPYC).", "Together these used 7.5 vCPU-minutes."]}}